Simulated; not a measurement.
{"formula": "Sb2S3", "space_group": "R-3m", "property": "large polarons", "method": {"name": "r²SCAN+rVV10, by Fröhlich's model and Feynman's solution of it, from the band masses, the Born charges and the vibrations at Γ, with the response to a field in r²SCAN", "program": "dft", "known_error": "In our tests on six simple semiconductors and halides, the electrons' coupling lay within 20% of the value that follows from measurements in five (listed by Devreese, arXiv:cond-mat/0004497) and was half of it in CuCl (whose measured phonon we took from memory), and holes, edges of d or f bands and compounds of Pb, Bi or Po weren't tested."}, "notes": ["Spin–orbit coupling is left out. Where an edge is made of the levels of Sb, other than s levels, it can change that carrier's mass severalfold, and the other values change with the mass.", "Masses are in electron masses, at the polar phonons' energy from each band edge, and α is the Fröhlich coupling. The model leaves out short-range forces, which can trap a carrier whatever its α.", "Here k is in the reciprocal vectors of the cell that is given.", "The remaining notes are on the crystal's structure and ground state.", "Without spin–orbit coupling, a narrow gap in r²SCAN+rVV10 of a compound of Sb, Te, Hg or Tl can be too wide as well as too narrow."], "caution": "Some of these results are doubtful; see the notes after them.", "structure": {"cell": {"a": 3.891, "c": 27.869}, "sites": [["Sb", "6c", 0, 0, 0.3983], ["S", "3a", 0, 0, 0], ["S", "6c", 0, 0, 0.2172]], "relaxed_in": "r²SCAN+rVV10", "starting_structure": "a calculated one from the Alexandria database"}, "values": {"electron_frohlich_coupling": 0.65, "electron_polaron_binding_meV": 18, "electron_polaron_mass_m_e": 0.25, "hole_frohlich_coupling": 0.972, "hole_polaron_binding_meV": 28, "hole_polaron_mass_m_e": 0.75, "mean_longitudinal_polar_phonon_meV": 28}, "ground_state": {"method": "r²SCAN+rVV10", "program": "dft", "energy_above_hull_meV_per_atom": 76, "magnetic_order": "none"}, "notes_on_the_results": {"notes": ["ε∞ is 15.83 and ε₀ is 148, and 1/ε∞ − 1/ε₀, as a mean over directions, is 0.0554. The longitudinal polar modes that screen most lie between 20 and 34 meV.", "Electrons, at Γ: the conductivity mass is 0.22, and α uses ⟨√m⟩² = 0.26. Summed over the polar modes, α is 0.65, and with a mean phonon of 27 meV the length √(ħ/2mω) is 23.3 Å. The polaron is bound by 17.7 meV, and its mass is 0.25. With the band's anisotropy, the coupling is taken to add to the polaron's mass as α = 0.75 would in a round band. By direction and band, the masses run from about 0.16 to 1.1 or more, so one mass stands for them only roughly.", "Holes, at Γ: the conductivity mass is 0.63, and α uses ⟨√m⟩² = 0.64. Summed over the polar modes, α is 0.97, and with a mean phonon of 28 meV the length √(ħ/2mω) is 14.4 Å. The polaron is bound by 28.0 meV, and its mass is 0.75. Another valley at a point near k = (0.28, 0, 0.93), 0.07 eV further from the gap, is left out.", "With so narrow a calculated gap, ε∞ and a light band's mass can be far off, and the polarons' values with them.", "The remaining notes are on the crystal's structure and ground state.", "The crystal lies 76 meV per atom above another structure of this formula, one from the Materials Project in space group Pnma, whose strongest bonds, judged by their lengths, form chains."]}, "run_times": {"this_property": ["r²SCAN+rVV10 finite-difference Γ-point phonons with their ground state, 2 runs (5 atoms): 20 s (432 k-points) and 24 s (1,350 k-points) on 16 vCPUs.", "r²SCAN DFPT permittivity and Born charges with their ground state (5 atoms, 432 k-points, further k-points of its own for the field's response): 28 s on 16 vCPUs (AMD EPYC).", "r²SCAN+rVV10 single point with band energies, 4 runs (5 atoms, 242 k-points): from 4 s (bands at 12 k-points) to 6 s (bands at 56 k-points) on 4 vCPUs (Intel Xeon), summing to 18 s.", "Together these used 20 vCPU-minutes."]}}